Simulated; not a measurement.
{"formula": "Hf2Cr3Si", "space_group": "R-3m", "property": "orbital make-up of the electronic states", "method": {"name": "r²SCAN, with Löwdin's projections of the states", "program": "our DFT code", "known_error": "In our tests on 61 crystals, our DFT code and VASP agreed within 0.05 eV on a centre and 1 point on a share nine times in ten, but another choice of orbitals often changes a share by 10 to 60% of itself, and typically moves a centre by 0.1 eV, or by 0.3 for an early metal's d and 0.7 for a metal's p."}, "notes": ["Our DFT code projects the states on free atoms' orbitals, made orthogonal by Löwdin's method, and our own script averages over energy, so counts and shares are approximate.", "A shell's centre is the mean energy of the middle 80% of its filled states, over all its element's atoms, and its marks are the means around their 10% and 90% points. Its count includes its share of the bonds, so a formally empty shell has one too.", "Energies are from the Fermi level, and states are counted down to −17 eV. A shell may have gaps between its marks, so its centre is a mean and needn't be a level. Weight in a distant band can pull a mark far out, and the centre too.", "Densities of states are of both spins, and are converged to about 5%, except beside narrow peaks and in dips. Those at the Fermi level are averaged over about 0.1 eV, so beside a steep edge they take in its tail.", "The rest of the states lies in shells that aren't named, such as most elements' outer s, or in no orbital, as between the atoms. Most metals' empty p shells aren't projected on, so their neighbours' counts and shares take in part of that weight.", "These states are calculated without spin–orbit coupling, which would split Hf 5d.", "The remaining notes are on the crystal's structure and ground state.", "r²SCAN puts the magnetic metals Cr, Fe and Co too low in energy beside many of their compounds, so one that has been made can seem unstable, most of all where that element is among its competing phases.", "r²SCAN can give a metal moments that are too large, or that the real one lacks, and can choose the wrong order."], "caution": "The crystal's structure or ground state is in some doubt; see the notes after the results.", "structure": {"cell": {"a": 4.974, "c": 12.483}, "sites": [["Hf", "6c", 0, 0, 0.3781], ["Cr", "9d", 0.5, 0, 0.5], ["Si", "3a", 0, 0, 0]], "relaxed_in": "r²SCAN", "starting_structure": "a calculated one from the Alexandria database"}, "values": {"filled_shells": {"Hf 5d": {"electrons_per_atom": 3.1, "centre_eV": -1.87, "lower_mark_eV": -4.9, "upper_mark_eV": -0.3}, "Cr 3d": {"electrons_per_atom": 5.2, "centre_eV": -1.75, "lower_mark_eV": -3.6, "upper_mark_eV": -0.5}, "Si 3p": {"electrons_per_atom": 3.0, "centre_eV": -3.79, "lower_mark_eV": -5.6, "upper_mark_eV": -1.7}}, "states_at_the_fermi_level_per_eV_per_atom": 0.83, "mean_states_per_eV_per_atom_in_ranges_from_the_fermi_level": {"−1.5 to 0 eV": 1.16, "−0.3 to 0 eV": 1.03, "0 to 0.3 eV": 0.83, "0 to 1.5 eV": 0.89}, "shares_at_the_fermi_level_percent": {"Cr 3d": 50, "Hf 5d": 35, "Si 3p": 3, "the rest": 13}, "states_at_the_fermi_level_per_eV_per_atom_of_its_element": {"Hf 5d": 0.87, "Cr 3d": 0.83, "Si 3p": 0.13}}, "ground_state": {"method": "r²SCAN", "program": "our DFT code", "energy_above_hull_meV_per_atom": 202, "magnetic_order": "antiferromagnetic"}, "notes_on_the_results": {"notes": ["Within 1.5 eV of the Fermi level the density of states, per eV and atom and averaged over about 0.1 eV, is highest (1.42) at the lower end of that range. Within 1.5 eV of the Fermi level it is lowest (0.47) at +0.45 eV.", "The remaining notes are on the crystal's structure and ground state.", "Another structure of this formula, one from the Materials Project in space group P6_3/mmc, lies 31 meV per atom below the crystal.", "In its magnetic order, a distortion strains the crystal by up to 0.4%, which is averaged out in the structure that is given."]}, "run_times": {"this_property": ["Our DFT code, r²SCAN single point with density of states (12 atoms, 320 k-points, 2,048-point k-mesh for the density of states, spin-polarised): 3.8 min on 16 vCPUs (Intel Xeon)."]}}